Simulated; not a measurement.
{"formula": "MgSnN2", "space_group": "Pna2_1", "property": "lattice thermal conductivity", "of": {"temperature_K": 300}, "method": {"name": "the phonons' Boltzmann equation with three-phonon, four-phonon and isotope scattering, and wave-like tunnelling between branches, on forces from r²SCAN", "program": "The DFT code, phono3py 4.13 and FourPhonon 1.3, with our own scripts for the force constants", "known_error": "In our test of r²SCAN near 300 K on 44 crystals that are bonded in three dimensions, it lay typically 13% above single crystals' measured values and 50% above polycrystals', and one in ten was off by a factor of 2."}, "notes": ["The crystal is taken as perfectly ordered, and any mixing of its elements on one kind of site, as in a solid solution, would usually lower the conductivity, and greatly if their masses differ widely.", "The conductivity is a mean over directions, for the perfect lattice as it is at 0 K, whether or not that survives to this temperature.", "The force constants were fitted to the forces in 86 randomly displaced supercells, with Born charges found by perturbation theory with r²SCAN.", "The strongest bonds set the cubic forces' share, which says little of a loosely held atom.", "The carriers' medians are weighted by the heat that each mode carries, and that of the free path needn't be the product of the other two. These medians follow whichever modes still carry the heat, so more scattering can raise them.", "Branches are counted from the lowest at each wavevector.", "The phonons' mesh has 441 wavevectors, and a listed mode's share of the heat is that of all its equivalent wavevectors together. The modes nearest Γ also stand for the longer waves that the mesh misses, so their shares, and those of the lowest frequencies, depend on the mesh.", "The grains' walls are taken to scatter every phonon. The values by axis within one grain have the bulk crystal's tunnelling.", "Wavevectors q are in the reciprocal axes of the conventional cell.", "The values leave out spin–orbit coupling.", "The remaining notes are on the crystal's structure and ground state.", "The gap in r²SCAN is typically 20 to 30% too narrow, by our tests."], "structure": {"cell": {"a": 5.913, "b": 6.878, "c": 5.477}, "sites": [["Mg", "4a", 0.0831, 0.1246, 0], ["Sn", "4a", 0.0834, 0.6257, 0.0029], ["N", "4a", 0.0788, 0.6221, 0.382], ["N", "4a", 0.0852, 0.1276, 0.3843]], "relaxed_in": "r²SCAN", "starting_structure": "a calculated one from the Materials Project"}, "values": {"conductivity_W_per_m_K": 45, "conductivity_by_axis_W_per_m_K": {"a": 44, "b": 43, "c": 48}, "isotopically_pure_conductivity_W_per_m_K": 50, "conductivity_in_100_nm_grains_W_per_m_K": 13, "conductivity_by_axis_within_one_100_nm_grain_W_per_m_K": {"a": 12, "b": 12, "c": 15}, "frequency_below_which_heat_is_carried_in_100_nm_grains_cm-1": {"50%": 96, "90%": 251}, "percent_of_heat_by_the_lowest_three_branches_in_100_nm_grains": 59, "lattice_thermal_diffusivity_mm2_per_s": 21, "isochoric_heat_capacity_MJ_per_m3_K": 2.18, "heat_carriers": {"median_free_path_nm": 400, "median_speed_km_per_s": 3.4, "median_lifetime_ps": 100, "percent_of_heat_capacity_that_carries_half_the_heat": 0.72}, "frequency_below_which_heat_is_carried_cm-1": {"50%": 64, "90%": 132}, "percent_of_heat_by_frequency_cm-1": {"0 to 60": 44, "60 to 80": 22, "80 to 100": 18, "100 to 120": 5, "120 to 140": 2, "140 to 160": 2, "160 to 180": 2, "180 to 200": 1, "over 200": 4}, "percent_of_heat_by_branch": {"1": 29, "2": 31, "3": 25, "4": 2, "5": 2, "6": 1, "7 to 48": 10}, "modes_that_carry_the_most_heat": [{"branch": 3, "at": "q = (0, 1/7, 0)", "equivalent_wavevectors": 2, "frequency_cm-1": 45, "speed_km_per_s": 6.3, "lifetime_ps": 270, "percent_of_heat": 3.5}, {"branch": 3, "at": "q = (1/7, 0, 0)", "equivalent_wavevectors": 2, "frequency_cm-1": 54, "speed_km_per_s": 6.5, "lifetime_ps": 180, "percent_of_heat": 3.0}, {"branch": 3, "at": "q = (0, 1/7, 1/9)", "equivalent_wavevectors": 4, "frequency_cm-1": 62, "speed_km_per_s": 6.1, "lifetime_ps": 150, "percent_of_heat": 3.0}, {"branch": 3, "at": "q = (0, 0, 1/9)", "equivalent_wavevectors": 2, "frequency_cm-1": 47, "speed_km_per_s": 6.8, "lifetime_ps": 190, "percent_of_heat": 2.7}, {"branch": 3, "at": "q = (1/7, 1/7, 1/9)", "equivalent_wavevectors": 8, "frequency_cm-1": 80, "speed_km_per_s": 5.8, "lifetime_ps": 77, "percent_of_heat": 2.7}, {"branch": 3, "at": "q = (1/7, 1/7, 0)", "equivalent_wavevectors": 4, "frequency_cm-1": 69, "speed_km_per_s": 6.0, "lifetime_ps": 120, "percent_of_heat": 2.6}, {"branch": 3, "at": "q = (1/7, 0, 1/9)", "equivalent_wavevectors": 4, "frequency_cm-1": 67, "speed_km_per_s": 6.1, "lifetime_ps": 100, "percent_of_heat": 2.4}, {"branch": 2, "at": "q = (1/7, 1/7, 1/9)", "equivalent_wavevectors": 8, "frequency_cm-1": 45, "speed_km_per_s": 3.4, "lifetime_ps": 180, "percent_of_heat": 2.2}], "heat_capacity_weighted_anharmonic_linewidth_percent_of_frequency": 0.36, "cubic_forces_at_classical_thermal_displacements_percent_of_harmonic": 15, "four_phonon_percent_of_heat_carrying_phonons_scattering": 3, "tunnelling_percent_of_conductivity": 0}, "ground_state": {"method": "r²SCAN", "program": "dft", "energy_above_hull_meV_per_atom": 0, "magnetic_order": "none"}, "notes_on_the_results": {"notes": ["The conductivity would be 3% higher without four-phonon scattering, and unchanged in the relaxation-time approximation.", "Our own correction for the longest sound waves, which phono3py's mesh samples poorly, gives 16% of the conductivity.", "By the fitted force constants, the lowest optical mode at Γ is 112 cm⁻¹, moving the atoms mostly along a, with 88% of its kinetic energy on Sn; and the lowest mode of the waves that double the cell, at q = (0, 1/2, 0), is 82 cm⁻¹, moving the atoms mostly along c, with 78% of its kinetic energy on Sn and 13% on N.", "A separate calculation of its harmonic spectrum, by frozen waves, found no imaginary mode at its own wavevectors."]}, "run_times": {"this_property": ["Drawing of randomly displaced supercells: 2 s on 4 vCPUs (AMD EPYC).", "r²SCAN single point, 82 runs: from 6 s (48 atoms, 9 k-points) to 40 s (80 atoms, 18 k-points) on 16 vCPUs, summing to 19 min.", "r²SCAN single point, 8 runs (48 atoms, 2×2×2 k-mesh): 17 to 22 s each on 4 vCPUs (AMD EPYC), summing to 2.6 min.", "r²SCAN DFPT permittivity and Born charges with their ground state (16 atoms, 72 k-points, 294-point k-mesh for the density and further k-points of its own for the field's response): 92 s on 16 vCPUs (Intel Xeon).", "phono3py and FourPhonon, phonon Boltzmann transport with three-phonon scattering and randomly sampled four-phonon processes, after a fit of force constants to given forces (16 atoms, 441 three-phonon q-points): 3.5 min on 16 vCPUs (AMD EPYC).", "Together these used 6.6 vCPU-hours."]}}